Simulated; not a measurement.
{"formula": "Bi2Ge3O9", "space_group": "P6_3/m", "property": "orbital make-up of the electronic states", "method": {"name": "r²SCAN, with Löwdin's projections of the states", "program": "our DFT code", "known_error": "In our tests on 61 crystals, our DFT code and VASP agreed within 0.05 eV on a centre and 1 point on a share nine times in ten, but another choice of orbitals often changes a share by 10 to 60% of itself, and typically moves a centre by 0.1 eV, or by 0.3 for an early metal's d and 0.7 for a metal's p."}, "notes": ["Our DFT code projects the states on free atoms' orbitals, made orthogonal by Löwdin's method, and our own script averages over energy, so counts and shares are approximate.", "A shell's centre is the mean energy of the middle 80% of its filled states, over all its element's atoms, and its marks are the means around their 10% and 90% points. Its count includes its share of the bonds, so a formally empty shell has one too.", "What a shell has below the lowest energy that is counted, as in the 2s bands of N, O and F, is left out, so its count can be short.", "Energies are from the valence-band top, and states are counted down to −12 eV, or −17 for Bi 6s and Ge 4s. A shell may have gaps between its marks, so its centre is a mean and needn't be a level. Weight in a distant band can pull a mark far out, and the centre too.", "The shares of the highest filled and the lowest empty state are means over any states that are degenerate with them. Those within 0.3 eV can differ, since a flatter band nearby can outweigh that state.", "The rest of the states lies in shells that aren't named, such as most elements' outer s, or in no orbital, as between the atoms.", "These states are calculated without spin–orbit coupling, which would split Bi 6p.", "The remaining notes are on the crystal's structure and ground state.", "With spin–orbit coupling a gap in r²SCAN is usually too narrow, so it needn't be nearer the real one than the gap without."], "structure": {"cell": {"a": 7.002, "c": 9.903}, "sites": [["Bi", "4f", "1/3", "2/3", 0.0265], ["Ge", "6h", 0.2915, 0.0746, 0.25], ["O", "6h", 0.0663, 0.7999, 0.25], ["O", "12i", 0.0787, 0.6507, 0.603]], "relaxed_in": "r²SCAN", "starting_structure": "a measured one from the Crystallography Open Database"}, "values": {"filled_shells": {"Bi 6s": {"electrons_per_atom": 1.7, "centre_eV": -7.82, "lower_mark_eV": -10.0, "upper_mark_eV": -1.1}, "Bi 6p": {"electrons_per_atom": 1.3, "centre_eV": -3.47, "lower_mark_eV": -5.5, "upper_mark_eV": -1.3}, "Ge 4s": {"electrons_per_atom": 0.5, "centre_eV": -7.56, "lower_mark_eV": -9.5, "upper_mark_eV": -4.8}, "Ge 4p": {"electrons_per_atom": 1.0, "centre_eV": -4.4, "lower_mark_eV": -6.6, "upper_mark_eV": -2.4}, "O 2p": {"electrons_per_atom": 5.0, "centre_eV": -2.67, "lower_mark_eV": -6.3, "upper_mark_eV": -1.0}}, "shares_within_0.3_eV_of_the_valence_band_top_percent": {"O 2p": 76, "Bi 6s": 14, "Bi 6p": 8, "the rest": 2}, "shares_within_0.3_eV_of_the_conduction_band_bottom_percent": {"Bi 6p": 43, "Ge 4s": 18, "O 2p": 15, "Ge 4p": 3, "Bi 6s": 3, "the rest": 18}, "shares_of_the_highest_filled_state_percent": {"O 2p": 76, "Bi 6s": 15, "Bi 6p": 8, "the rest": 1}, "shares_of_the_lowest_empty_state_percent": {"Bi 6p": 41, "O 2p": 17, "Ge 4s": 16, "Bi 6s": 5, "Ge 4p": 3, "the rest": 18}}, "ground_state": {"method": "r²SCAN", "program": "our DFT code", "energy_above_hull_meV_per_atom": 21, "magnetic_order": "none"}, "notes_on_the_results": {"notes": ["The remaining notes are on the crystal's structure and ground state.", "Without spin–orbit coupling, a wide gap in r²SCAN of an oxide of Bi is typically within about 10% of the measured edge of absorption."]}, "run_times": {"this_property": ["Our DFT code, r²SCAN single point with density of states (28 atoms, 48 k-points, 486-point k-mesh for the density of states): 39 s on 16 vCPUs (Intel Xeon)."]}}